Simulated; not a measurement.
{"formula": "Sc3Ni", "space_group": "Immm", "property": "plasma frequency and Fermi velocity", "method": {"name": "r²SCAN", "program": "The DFT code and BoltzTraP2 26.3.1", "known_error": "In our tests on 28 metals, its plasma frequencies missed the measured ones by 13% in the median and were mostly too high, most of all in the magnets Fe and FeSn, at 1.7 and 2.6 times the measured."}, "notes": ["BoltzTraP2 interpolated the bands from 408 irreducible k-points. The sums over the Fermi surface are at 300 K, without spin–orbit coupling. The plasma frequency is Drude's, unscreened. All electrons are taken to have one mean free path λ, which isn't calculated. Correlations that make electrons heavier are left out."], "caution": "The crystal's structure or ground state is in some doubt; see the notes after the results.", "values": {"plasma_frequency_eV": 4.06, "rms_fermi_velocity_1e5_m_per_s": 3.44, "resistivity_times_mean_free_path_1e-16_ohm_m2": 11.0, "lowest_plasma_frequency_eV": 3.77, "highest_plasma_frequency_eV": 4.54, "resistivity_times_mean_free_path_along_best_axis_1e-16_ohm_m2": 9.64, "resistivity_times_mean_free_path_along_worst_axis_1e-16_ohm_m2": 12.8}, "structure": {"cell": {"a": 3.329, "b": 4.839, "c": 9.943}, "sites": [["Sc", "2a", 0, 0, 0], ["Sc", "4j", 0.5, 0, 0.2999], ["Ni", "2c", 0.5, 0.5, 0]], "relaxed_in": "r²SCAN", "starting_structure": "a calculated one from the Alexandria database"}, "ground_state": {"method": "r²SCAN", "program": "dft", "energy_above_hull_meV_per_atom": 59, "magnetic_order": "none"}, "notes_on_the_results": {"notes": ["The plasma frequency is 4.54 eV along a, 3.81 along c and 3.77 along b, with a root mean square of 4.06. On their own k-mesh, these sums have 1.06 states per eV and atom at the Fermi level.", "The resistivity times λ is 9.64 × 10⁻¹⁶ Ω m² along a, 10.9 along b and 12.8 along c, with a harmonic mean of 11.0.", "The remaining notes are on the crystal's structure and ground state.", "The crystal lies 59 meV per atom above another structure of this formula, one built by analogy with a form of Y₃Ni, in space group Pnma."]}, "run_times": {"this_property": ["r²SCAN single point with band energies, 3 runs (4 atoms, 540 k-points): from 17 s (bands at 320 k-points) to 36 s (bands at 408 k-points) on 4 vCPUs (Intel Xeon), summing to 82 s.", "BoltzTraP2, band interpolation and Boltzmann transport, 2 runs (4 atoms, 5 bands): 4 s (408 irreducible k-points) and 5 s (159 irreducible k-points) on 4 vCPUs (AMD EPYC).", "Together these used 6.1 vCPU-minutes."]}}